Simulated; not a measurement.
{"material": "amorphous SiO₂/largely crystalline HfO₂ with an oxide layer of 75% V and 25% La", "family": "dipole layers between amorphous silica and largely crystalline hafnia", "design": {"dopant": "La", "codopant": "V", "share": 75}, "added_cations_1e14_per_cm2": {"La": 1.81, "V": 5.44}, "method": "Learned potentials made this structure. NEP89 quenched the two films, and PET-MAD relaxed them, and then, with every mass set to 25 u, melted the middle of the stack at 5000 K, held it at 3200 K for 4.5 ps, cooled it to 1400 K in 9 ps and then to 100 K, and relaxed it. r²SCAN at 500 eV (PAW, Γ point, dipole correction) then relaxed it for up to 12 steps, towards 0.12 eV/Å. Atoms tagged 0 stayed where the potentials put them, and those tagged 2 moved as one body. The undoped stacks' and crystalline oxides' values were calculated beforehand in the DFT code, with the same PAW files. A threshold shift is the vacuum step of a blank, which is the same stack with a layer of HfO₂, less this stack's.", "check_against_measurements": "This method missed its check: for six elements, differences between mean shifts were 0.32 V off, where 0.25 was allowed and predicting no change gives 0.44. That supports a large change's direction, and not its size. The other quantities are unchecked. No measured shift was compared for V.", "limits": "There is no silicon channel, gate metal or fixed charge, and the layer was put at the interface by hand. The potentials have no explicit long-range electrostatics. PET-MAD's energies favour large dipoles more than r²SCAN's do, so it probably exaggerates differences between layers. The slab's free faces can set its gap. The melt's height is fixed by an assumed volume for each oxide, which the added thickness mostly repeats.", "note": "This is one small glass. Its step scatters from glass to glass by 0.6 to 1.2 V, depending on the layer, so only the mean of many is a prediction. A state's shares are as the DFT code divides it among the atoms, and another division would give other shares.", "zero_of_the_shifts": "The blank only adds HfO₂ to HfO₂, which should shift nothing, yet its vacuum step lies 0.26 ± 0.05 V from that of the stack with no layer, for an unknown cause. So the zero of these shifts is unsure by about that much, and those from the blank were mostly more negative than the measured ones.", "threshold_shift_of_all_cells_V": {"mean": -0.343, "standard_error": 0.073, "cells": 127, "mean_from_the_stack_with_no_layer": -0.077}, "r2SCAN": {"vacuum_step_hafnia_less_silica_eV": -1.591, "slab_gap_eV": 1.933, "highest_filled_state_shares": {"Si": 0.04, "O": 0.94, "Hf": 0.0, "La": 0.02, "V": 0.0}, "lowest_empty_state_shares": {"Si": 0.0, "O": 0.26, "Hf": 0.02, "La": 0.0, "V": 0.71}, "threshold_shift_V": 0.35, "largest_force_left_eV_per_angstrom": 0.064, "dopants": {"La": {"effective_coordination_number": 5.31, "oxygen_bond_angstrom": 2.432, "share_of_its_oxygens_on_Si": 0.62, "share_of_its_oxygens_on_Hf": 0.38}, "V": {"effective_coordination_number": 4.03, "oxygen_bond_angstrom": 1.729, "share_of_its_oxygens_on_Si": 0.21, "share_of_its_oxygens_on_Hf": 0.58}}, "Si_O_Si_bridges": 41, "oxygens_on_one_Si": 14, "O_O_bonds": 0}, "structure_from_the_learned_potentials": {"cell_angstrom": [10.5, 10.5, 30.0], "elements": "Si Si O O O O Si Si O Si Si Si O O Si O O O O O Si Si Si O Si Si O O Si Si O Si O O O O O Si Si O O O O O O O O O O O Si O Si O O O Si O O O Si O O O O O O O O Si Si O O O O O Hf Hf Hf O O O Hf O O O O O Hf O Hf O Hf O O O O Hf O O Hf O Hf Hf Hf O O Hf Hf O Hf O O O O O Hf O O O O O Hf Hf Hf O Hf O Hf O O O O O O Hf O O O O O Hf O Hf La O O O O O V V O O O O O O La V O O V O O O O V V O", "tags": "11101110100010000010101010011111000100001110011001001010010111100110010111211111121212222121212112221222111211222212111221212112221111222222112111111111111111111111111111", "positions_angstrom": [[5.324, 10.169, 13.188], [8.044, 1.158, 9.291], [1.887, 5.72, 9.698], [2.651, 1.291, 7.322], [1.215, 10.203, 13.398], [7.664, 7.936, 13.06], [0.222, 5.817, 14.222], [8.625, 1.405, 6.213], [5.694, 6.823, 11.909], [2.862, 2.906, 7.253], [1.826, 6.92, 8.606], [10.411, 3.842, 6.163], [7.944, 4.99, 16.155], [6.499, 3.457, 7.486], [7.624, 4.631, 7.53], [4.256, 3.054, 6.331], [7.015, 5.874, 6.706], [8.949, 10.359, 5.79], [0.31, 2.426, 12.296], [7.37, 8.236, 5.664], [7.454, 8.634, 14.512], [3.783, 0.12, 7.36], [2.11, 4.075, 9.878], [3.461, 9.398, 6.329], [6.71, 8.074, 11.74], [7.291, 8.768, 8.871], [8.755, 1.414, 7.856], [7.797, 3.035, 14.279], [10.131, 2.587, 10.821], [7.576, 3.892, 10.33], [6.897, 0.967, 15.953], [7.977, 4.662, 14.562], [2.096, 7.242, 5.459], [6.136, 8.044, 7.981], [7.091, 1.838, 5.727], [0.422, 5.483, 15.791], [9.135, 4.276, 7.076], [0.604, 6.722, 5.947], [6.324, 7.329, 6.517], [3.176, 3.6, 8.711], [3.751, 9.915, 13.179], [2.241, 10.304, 10.959], [7.131, 2.401, 9.815], [7.843, 4.937, 9.094], [9.776, 2.42, 5.581], [7.469, 8.044, 10.317], [1.56, 8.385, 9.26], [1.421, 3.504, 6.746], [3.222, 7.095, 7.782], [9.01, 3.732, 11.05], [3.409, 7.758, 6.304], [8.639, 8.682, 7.912], [5.818, 5.306, 12.562], [4.869, 7.239, 5.795], [8.737, 9.552, 14.719], [10.0, 7.893, 5.682], [8.78, 8.806, 6.263], [3.608, 8.065, 10.777], [7.026, 10.352, 9.118], [6.494, 4.397, 11.405], [2.459, 0.202, 12.509], [4.359, 4.961, 13.034], [0.748, 3.158, 9.763], [5.224, 0.85, 7.135], [3.758, 9.966, 8.821], [0.307, 7.409, 13.904], [2.624, 4.067, 11.383], [0.204, 5.249, 5.326], [0.657, 6.54, 7.564], [2.849, 9.183, 9.943], [5.748, 2.313, 6.614], [9.354, 1.223, 10.312], [2.503, 6.079, 17.639], [6.428, 2.436, 20.991], [8.079, 2.41, 24.668], [5.26, 5.52, 17.136], [7.146, 6.563, 17.377], [5.068, 4.024, 20.6], [5.355, 7.8, 20.515], [5.732, 1.236, 13.449], [3.757, 0.545, 18.762], [2.83, 5.915, 24.662], [9.883, 4.777, 17.333], [0.021, 2.413, 24.611], [8.971, 6.488, 17.973], [8.082, 5.909, 24.664], [2.823, 9.414, 24.666], [10.475, 7.666, 22.655], [9.226, 7.662, 24.241], [5.418, 3.108, 15.675], [6.639, 9.41, 23.141], [1.16, 2.484, 20.787], [9.227, 0.659, 24.243], [1.232, 5.929, 21.029], [7.752, 4.157, 22.852], [5.971, 5.857, 20.877], [3.972, 9.405, 20.642], [3.973, 0.661, 24.241], [5.225, 0.66, 22.657], [7.754, 0.658, 22.855], [2.434, 2.156, 19.185], [5.226, 7.659, 22.654], [3.973, 7.663, 24.238], [3.976, 4.162, 24.243], [10.265, 0.516, 20.504], [3.924, 2.295, 20.63], [9.252, 1.051, 18.554], [1.39, 5.915, 23.135], [10.16, 7.633, 20.566], [3.576, 3.296, 17.655], [6.64, 5.909, 23.14], [7.753, 7.661, 22.853], [5.225, 4.16, 22.658], [10.477, 0.661, 22.656], [1.199, 9.408, 21.067], [0.022, 5.914, 24.608], [0.197, 9.276, 14.773], [9.121, 5.956, 20.808], [3.255, 4.612, 19.826], [2.503, 7.666, 22.847], [2.504, 0.664, 22.85], [1.263, 0.427, 19.07], [6.638, 2.407, 23.141], [7.75, 2.246, 19.347], [1.387, 9.415, 23.136], [9.203, 9.356, 20.396], [5.115, 0.597, 20.494], [0.017, 9.415, 24.611], [1.39, 2.414, 23.138], [2.828, 2.414, 24.667], [1.033, 2.655, 17.715], [6.403, 9.433, 21.064], [9.078, 2.251, 20.84], [9.345, 2.826, 16.47], [5.264, 9.41, 24.609], [9.226, 4.159, 24.239], [5.27, 2.41, 24.615], [5.272, 5.914, 24.614], [8.075, 9.41, 24.674], [2.504, 4.163, 22.852], [1.77, 2.967, 14.532], [10.073, 4.241, 20.555], [10.476, 4.16, 22.653], [2.431, 9.258, 19.367], [2.931, 6.51, 12.294], [3.455, 7.17, 19.86], [9.276, 5.19, 13.82], [6.41, 0.695, 18.91], [0.242, 0.422, 16.091], [0.654, 4.887, 18.928], [6.481, 2.055, 14.814], [2.234, 5.983, 19.431], [1.08, 7.695, 19.12], [8.752, 3.915, 18.918], [3.41, 8.692, 17.485], [6.018, 3.54, 18.71], [6.156, 7.893, 18.593], [5.974, 9.398, 14.482], [5.513, 9.827, 17.267], [2.467, 7.486, 16.565], [0.991, 8.318, 16.364], [6.724, 5.388, 13.894], [10.275, 1.627, 17.169], [2.857, 1.759, 12.554], [6.008, 9.541, 11.873], [3.118, 7.223, 15.096], [7.171, 7.824, 15.894], [5.066, 3.861, 17.259], [1.784, 3.158, 12.961], [1.261, 5.083, 13.212]]}, "structure_after_r2SCAN": {"cell_angstrom": [10.5, 10.5, 30.0], "elements": "Si Si O O O O Si Si O Si Si Si O O Si O O O O O Si Si Si O Si Si O O Si Si O Si O O O O O Si Si O O O O O O O O O O O Si O Si O O O Si O O O Si O O O O O O O O Si Si O O O O O Hf Hf Hf O O O Hf O O O O O Hf O Hf O Hf O O O O Hf O O Hf O Hf Hf Hf O O Hf Hf O Hf O O O O O Hf O O O O O Hf Hf Hf O Hf O Hf O O O O O O Hf O O O O O Hf O Hf La O O O O O V V O O O O O O La V O O V O O O O V V O", "tags": "11101110100010000010101010011111000100001110011001001010010111100110010111211111121212222121212112221222111211222212111221212112221111222222112111111111111111111111111111", "positions_angstrom": [[5.7, 10.165, 13.24], [8.059, 1.142, 9.288], [1.882, 5.698, 9.682], [2.651, 1.291, 7.322], [1.568, 10.122, 13.45], [7.953, 7.851, 12.996], [0.577, 5.764, 14.294], [8.625, 1.405, 6.213], [5.875, 6.792, 12.03], [2.862, 2.906, 7.253], [1.826, 6.92, 8.606], [10.411, 3.842, 6.163], [8.34, 4.858, 16.191], [6.499, 3.457, 7.486], [7.624, 4.631, 7.53], [4.256, 3.054, 6.331], [7.015, 5.874, 6.706], [8.949, 10.359, 5.79], [0.411, 2.306, 12.21], [7.37, 8.236, 5.664], [7.823, 8.501, 14.474], [3.783, 0.12, 7.36], [2.11, 4.052, 9.865], [3.461, 9.398, 6.329], [6.905, 8.005, 11.748], [7.291, 8.768, 8.871], [8.755, 1.414, 7.856], [8.339, 3.007, 14.267], [10.184, 2.526, 10.773], [7.643, 3.876, 10.323], [7.484, 0.909, 15.934], [8.319, 4.636, 14.576], [2.096, 7.242, 5.459], [6.136, 8.044, 7.981], [7.091, 1.838, 5.727], [0.785, 5.48, 15.865], [9.135, 4.276, 7.076], [0.604, 6.722, 5.947], [6.324, 7.329, 6.517], [3.176, 3.6, 8.711], [4.118, 10.014, 13.282], [2.52, 10.28, 11.048], [7.166, 2.396, 9.813], [7.843, 4.937, 9.094], [9.776, 2.42, 5.581], [7.539, 7.982, 10.27], [1.629, 8.358, 9.35], [1.421, 3.504, 6.746], [3.222, 7.095, 7.782], [9.088, 3.691, 11.024], [3.409, 7.758, 6.304], [8.639, 8.682, 7.912], [6.002, 5.254, 12.645], [4.869, 7.239, 5.795], [9.163, 9.32, 14.716], [10.0, 7.893, 5.682], [8.78, 8.806, 6.263], [3.773, 8.001, 10.752], [7.026, 10.352, 9.118], [6.613, 4.378, 11.436], [2.786, 0.189, 12.579], [4.538, 4.894, 13.075], [0.766, 3.12, 9.7], [5.224, 0.85, 7.135], [3.758, 9.966, 8.821], [0.867, 7.294, 13.844], [2.643, 4.006, 11.353], [0.204, 5.249, 5.326], [0.657, 6.54, 7.564], [2.969, 9.133, 9.978], [5.748, 2.313, 6.614], [9.379, 1.172, 10.291], [3.109, 5.852, 17.608], [7.159, 2.17, 21.006], [8.835, 2.125, 24.68], [5.781, 5.334, 17.328], [7.576, 6.451, 17.376], [5.784, 3.758, 20.606], [6.007, 7.539, 20.54], [6.211, 1.205, 13.468], [4.488, 0.223, 18.806], [3.585, 5.63, 24.674], [10.326, 4.717, 17.43], [0.777, 2.128, 24.623], [9.37, 6.361, 18.074], [8.837, 5.624, 24.676], [3.579, 9.129, 24.678], [11.231, 7.381, 22.667], [9.982, 7.377, 24.253], [5.983, 3.052, 15.65], [7.395, 9.125, 23.153], [1.895, 2.221, 20.803], [9.983, 0.374, 24.255], [1.949, 5.631, 21.017], [8.508, 3.872, 22.864], [6.659, 5.596, 20.85], [4.661, 9.151, 20.736], [4.729, 0.376, 24.253], [5.981, 0.375, 22.669], [8.51, 0.373, 22.867], [3.141, 1.83, 19.218], [5.982, 7.374, 22.666], [4.729, 7.378, 24.25], [4.731, 3.877, 24.255], [10.981, 0.246, 20.531], [4.658, 2.029, 20.62], [10.004, 0.853, 18.573], [2.146, 5.63, 23.147], [10.872, 7.388, 20.6], [4.28, 2.972, 17.715], [7.395, 5.624, 23.152], [8.509, 7.376, 22.865], [5.981, 3.875, 22.67], [11.232, 0.376, 22.668], [1.894, 9.08, 21.094], [0.778, 5.629, 24.62], [0.627, 9.123, 14.796], [9.849, 5.7, 20.883], [3.993, 4.409, 19.814], [3.259, 7.38, 22.859], [3.26, 0.379, 22.862], [1.996, 0.121, 19.145], [7.394, 2.122, 23.153], [8.467, 1.995, 19.375], [2.143, 9.13, 23.148], [9.909, 9.11, 20.407], [5.86, 0.313, 20.518], [0.773, 9.13, 24.623], [2.146, 2.128, 23.15], [3.584, 2.129, 24.679], [1.814, 2.271, 17.688], [7.115, 9.146, 21.069], [9.802, 1.975, 20.868], [9.961, 2.769, 16.604], [6.02, 9.125, 24.621], [9.982, 3.874, 24.251], [6.026, 2.125, 24.627], [6.028, 5.629, 24.626], [8.83, 9.125, 24.686], [3.26, 3.878, 22.864], [1.573, 2.66, 14.556], [10.783, 3.996, 20.586], [11.232, 3.874, 22.665], [3.152, 8.942, 19.418], [3.086, 6.348, 12.196], [4.116, 6.946, 19.831], [9.558, 5.361, 13.893], [7.128, 0.452, 18.92], [0.686, 0.26, 16.055], [1.274, 4.644, 18.874], [7.042, 1.991, 14.803], [2.9, 5.702, 19.37], [1.745, 7.416, 19.112], [9.371, 3.734, 19.035], [3.963, 8.487, 17.452], [6.728, 3.269, 18.694], [6.67, 7.799, 18.587], [6.385, 9.354, 14.499], [6.07, 9.7, 17.247], [2.964, 7.314, 16.56], [1.497, 8.175, 16.356], [6.987, 5.246, 13.933], [10.912, 1.49, 17.16], [3.06, 1.777, 12.655], [6.274, 9.5, 11.9], [3.604, 7.071, 15.098], [7.532, 7.664, 15.844], [5.714, 3.656, 17.316], [1.816, 3.01, 13.03], [1.538, 4.871, 13.352]]}, "run_times": ["melt and quench of 2 cells with the learned potential PET-MAD, 64 runs (170 atoms): 3,049 to 9,246 s each on 4 vCPUs (AMD EPYC).", "r²SCAN relaxation, 128 runs (170 atoms): 120 to 1,245 s each on 16 vCPUs (AMD EPYC, Intel Xeon).", "HSE06 single point, 4 runs (170 atoms): 857 to 1,393 s each on 16 vCPUs (AMD EPYC, Intel Xeon)."]}